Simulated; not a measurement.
{"formula": "Y8IrS3", "space_group": "P6_3mc", "property": "relaxed structure and formation energy", "method": {"name": "r²SCAN+rVV10", "program": "dft", "known_error": "On compounds with a large volume per atom in our tests, it missed measured formation enthalpies by 0.06 eV per atom and volumes by 1.7% on average. Its competing phases and elements may have used any of our builds. Put on one zero, their energies agreed within 0.13 meV per atom in nine of ten, but about one magnetic run in fifty ended in another state."}, "notes": ["A learned potential took the relaxation's first steps, and DFT finished it. No distortion of lower symmetry was looked for, except any that an order of spins or orbitals brings, so the crystal may be unstable against one.", "The values with spin–orbit coupling rest on a further run, with no atom moved and the spins started along c. All the others leave it out.", "The hull is built from a list of measured and predicted phases of these elements, in the same method. Most of those were relaxed by a learned potential and then loosely by DFT, which in a few left the potential's cell as it was.", "In our tests the cohesive energies of 22 transition metals missed by 0.4 eV per atom on average, and a compound carries its elements' errors in proportion.", "The states at the Fermi level are averaged over about 0.1 eV.", "A label such as Y1 counts that element's sites, in the structure's order.", "The formation energy is relative to hcp Y (ferromagnetic in r²SCAN+rVV10, unlike the real metal; the moments lower that metal by about 40 meV per Y atom), fcc Ir and orthorhombic S₈.", "Our list of phases has no other structure of this formula, so none was compared.", "r²SCAN+rVV10 can give a metal moments that are too large, or that the real one lacks, and can choose the wrong order."], "values": {"formation_energy_eV_per_atom": -1.262, "energy_above_hull_meV_per_atom": 89, "cohesive_energy_eV_per_atom": 5.56, "band_gap_eV": 0.0, "states_at_fermi_level_per_eV_per_atom": 0.35, "unenhanced_sommerfeld_coefficient_mJ_per_K2_per_mol_of_atoms": 0.84, "density_g_per_cm3": 5.14, "volume_Å3_per_atom": 26.91, "magnetic_order": "ferromagnetic", "kind_of_order_is_decided_in_this_method": true, "net_moment_μB_per_formula_unit": 0.95, "formation_energy_with_spin_orbit_eV_per_atom": -1.258, "band_gap_with_spin_orbit_eV": 0.0, "states_at_fermi_level_with_spin_orbit_per_eV_per_atom": 0.41, "dimensions_of_bonding": 3, "is_polar": true, "nearest_neighbours_Å": {"Y–Ir": 2.7, "Y–S": 2.73}, "neighbours": {"Y1": "3 S at 2.78 Å [YS₃, with angles of 88°]", "Y2": "3 S at 2.77 Å [YS₃, with angles of 85°]", "Y3": "1 Ir at 2.70 Å and 2 S at 2.73 Å", "Y4": "1 Ir at 2.72 Å and 2 S at 2.76 Å", "Ir": "6 Y (3 at 2.70 and 3 at 2.72 Å) [octahedron]", "S": "6 Y at 2.73 to 2.78 Å [SY₆ octahedron, angles 85 to 94°]"}, "shortest_distances_of_other_pairs_Å": {"Y–Y": 3.7}, "lowest_mixture_of_other_formulas": [{"formula": "Y6S5", "space_group": "C2/m", "share_of_atoms": 0.55, "formation_energy_eV_per_atom": -2.107, "structure_is_from": "Alexandria"}, {"formula": "Y5Ir2", "space_group": "C2/c", "share_of_atoms": 0.292, "formation_energy_eV_per_atom": -0.656, "structure_is_from": "the Materials Project"}, {"formula": "Y", "share_of_atoms": 0.158}], "energy_above_that_mixture_meV_per_atom": 89}, "structure": {"cell": {"a": 7.626, "c": 12.822}, "sites": [["Y", "2a", 0, 0, 0], ["Y", "2b", "1/3", "2/3", 0.2365], ["Y", "6c", 0.1618, 0.8382, 0.7437], ["Y", "6c", 0.4994, 0.5006, 0.503], ["Ir", "2b", "1/3", "2/3", 0.629], ["S", "6c", 0.1691, 0.8309, 0.3711]], "relaxed_in": "r²SCAN+rVV10", "before_relaxation": {"source": "a calculated one from the Alexandria database", "space_group": "P6_3mc", "cell": {"a": 7.659, "c": 12.906}, "sites": [["Y", "2a", 0, 0, 0], ["Y", "2b", "1/3", "2/3", 0.238], ["Y", "6c", 0.1613, 0.8387, 0.7423], ["Y", "6c", 0.4994, 0.5006, 0.5006], ["Ir", "2b", "1/3", "2/3", 0.627], ["S", "6c", 0.1685, 0.8315, 0.3701]]}}, "notes_on_the_results": {"notes": ["Through their 3 S, Y1 and Y2 each share edges with 3 Y, and corners with 9 Y (Y–S–Y 87 to 178°). Through their 2 S, Y3 and Y4 each share an edge with 1 Y, and corners with 8 Y (Y–S–Y 85 to 178°). That count leaves out Ir."]}, "run_times": {"relaxation_and_ground_state": ["The learned potential PET-MAD, first guess at the structure, which DFT may not use (24 atoms): 11 s on 4 vCPUs (AMD EPYC).", "r²SCAN+rVV10 single point (24 atoms, 18 k-points, spin-polarised): 2.1 min on 4 vCPUs (Intel Xeon).", "r²SCAN+rVV10 single point, 11 runs: from 12 s (24 atoms, 75 k-points, light settings) to 7.1 min (48 atoms, 54 k-points, spin-polarised, light settings) on 16 vCPUs, summing to 32 min.", "r²SCAN+rVV10 relaxation, 4 runs (spin-polarised): from 77 s (48 atoms, 36 k-points, 5 steps) to 20 min (48 atoms, 98 k-points, 4 steps) on 16 vCPUs, summing to 32 min.", "r²SCAN+rVV10 single point with band energies (24 atoms, 196 k-points, bands at 56 k-points, spin-polarised): 3.8 min on 16 vCPUs (Intel Xeon).", "r²SCAN+rVV10 single point with density of states (24 atoms, 48 k-points, 384-point k-mesh for the density of states, spin-polarised): 32 s on 16 vCPUs (AMD EPYC).", "r²SCAN+rVV10+SOC single point with density of states (24 atoms, 48 k-points, 384-point k-mesh for the density of states): 3.2 min on 16 vCPUs (Intel Xeon).", "Together these used 19 vCPU-hours."]}}